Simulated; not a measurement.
{"formula": "Ag2B2Se3S", "space_group": "C2", "property": "dielectric response", "method": {"name": "r²SCAN perturbation theory, at 0 K", "program": "dft", "known_error": "In our tests against measurements, in r²SCAN, electronic permittivities over 5, in transition metals' compounds, were typically 16% too high (12 crystals), and static ones under 20 in those compounds were 13% off (10, mostly measured at room temperature)."}, "notes": ["The indices and the reflectance, at normal incidence, hold well below the gap and above the vibrations, and the polarisability is by Clausius and Mossotti's relation. A single permittivity is a mean over directions, and the single index and the reflectance follow from the mean electronic permittivity. The principal indices are listed lowest first, and the birefringence is their spread.", "Tensors have x along a and y in the plane of a and b, and a Born tensor is that of the atom at its site's listed position, with a row for each direction of the field. An element's sites are numbered in the structure's order.", "The listed frequencies are harmonic, at Γ and transverse, with each degenerate set given once. Stability away from Γ wasn't calculated.", "The static permittivity is for a cell that keeps its shape, so it leaves out any part from a piezoelectric strain.", "The remaining notes are on the crystal's structure and ground state.", "r²SCAN puts Cu's and Ag's filled d levels too high, so such a compound's gap is typically 0.6 to 1.1 eV too narrow, and can close."], "caution": "Some of these results are doubtful; see the notes after them.", "structure": {"cell": {"a": 10.327, "b": 5.816, "c": 5.63, "beta": 120.14}, "sites": [["Ag", "4c", 0.1112, 0, 0.8799], ["B", "4c", 0.1215, 0.4686, 0.3835], ["Se", "2a", 0, 0.6316, 0], ["Se", "4c", 0.2601, 0.2323, 0.3364], ["S", "2b", 0, 0.3084, 0.5]], "relaxed_in": "r²SCAN", "starting_structure": "a guess, made by putting other elements into a known structure and scaling its cell"}, "values": {"static_permittivity": 10.3, "electronic_permittivity": 7.92, "ionic_permittivity": 2.37, "refractive_index": 2.81, "principal_refractive_indices": [2.694, 2.867, 2.877], "birefringence": 0.184, "reflectance_below_the_gap": 0.226, "electronic_polarisability_Å3_per_formula_unit": 24.3, "static_permittivity_tensor": [[9.55, 0, -0.33], [0, 10.4, 0], [-0.33, 0, 10.9]], "electronic_permittivity_tensor": [[7.26, 0, -0.06], [0, 8.22, 0], [-0.06, 0, 8.27]], "born_charges_e": [{"site": "Ag", "mean": 1.18, "tensor": [[1.05, 0.03, -0.17], [0.02, 1.31, 0.08], [-0.15, 0, 1.19]]}, {"site": "B", "mean": 1.86, "tensor": [[1.64, 0.18, 0.06], [-0.12, 1.92, 0.12], [-0.08, -0.21, 2.02]]}, {"site": "Se1", "mean": -1.51, "tensor": [[-1.0, 0, 0.06], [0, -1.31, 0], [-0.09, 0, -2.21]]}, {"site": "Se2", "mean": -1.42, "tensor": [[-1.17, 0.27, -0.07], [0.33, -1.7, 0.29], [-0.04, 0.2, -1.38]]}, {"site": "S", "mean": -1.74, "tensor": [[-2.03, 0, 0.31], [0, -1.73, 0], [0.64, 0, -1.44]]}], "infrared_active_frequencies_cm-1": [37, 38, 62, 79, 113, 117, 151, 165, 191, 208, 220, 223, 252, 309, 313, 435, 492, 542, 546, 604, 632], "permittivity_that_each_adds": [0.02, 0.1, 0.0, 0.38, 0.38, 0.37, 0.02, 0.03, 0.04, 0.0, 0.01, 0.0, 0.04, 0.0, 0.02, 0.4, 0.11, 0.04, 0.08, 0.24, 0.12], "other_optical_frequencies_cm-1": [], "highest_polar_longitudinal_frequency_cm-1": 647}, "ground_state": {"method": "r²SCAN", "program": "dft", "energy_above_hull_meV_per_atom": 64, "magnetic_order": "none"}, "notes_on_the_results": {"notes": ["The k-mesh may be coarse for the vibrations. It wasn't refined further, since a small error in their forces would change the static permittivity by under 4%.", "Of the 2.37 that the ions add to the mean permittivity, 0.40 comes from the vibration at 435 cm⁻¹ (kinetic energy 87% B and 10% Se), 0.38 from that at 79 cm⁻¹ (55% Ag and 33% Se) and 0.38 from that at 113 cm⁻¹ (56% Ag and 37% Se). The polar vibrations' mean frequency, weighted by what each adds and taken over inverse squares, is 110 cm⁻¹. That leaves out those under 38 cm⁻¹, which together add only 0.02.", "The lowest optical vibration's kinetic energy is 74% Ag and 24% Se, and the highest one's 88% B and 11% S.", "The remaining notes are on the crystal's structure and ground state.", "The crystal's relaxation moved far from the starting structure."]}, "run_times": {"this_property": ["r²SCAN DFPT Γ-point phonons, permittivity and Born charges with their ground state (8 atoms, 120 k-points, 6×6×6 k-mesh for the density and further k-points of its own for the field's response): 72 s on 16 vCPUs (AMD EPYC)."]}}